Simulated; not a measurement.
{"formula": "Cu2HgSiTe2S2", "space_group": "C2", "property": "point defect", "of": {"defect": "F on Te's site"}, "method": {"name": "r²SCAN supercell at one k-point, searched from several starting structures in PBEsol, corrected for its size, and set against HSE06's band edges", "program": "VASP 6.6.1, with our DFT code for the band edges and the permittivity, and pydefect 0.10.1 for the correction"}, "notes": ["Only the nearest neighbours are listed, so longer bonds may be left out.", "The remaining notes are on the crystal's structure and ground state.", "r²SCAN puts Cu's and Ag's filled d levels too high, so such a compound's gap is typically 0.6 to 1.1 eV too narrow, and can close."], "caution": "Some of these results are doubtful; see the notes after them.", "structure": {"cell": {"a": 12.314, "b": 5.816, "c": 5.8, "beta": 116.01}, "sites": [["Cu", "4c", 0.2499, 0, 0.3033], ["Hg", "2a", 0, 0.5007, 0], ["Si", "2b", 0, 0.0482, 0.5], ["Te", "4c", 0.1412, 0.7927, 0.861], ["S", "4c", 0.1261, 0.2376, 0.4032]], "relaxed_in": "r²SCAN", "starting_structure": "a calculated one from the Open Quantum Materials Database"}, "values": {"host_band_gap_eV": 1.01, "stable_charges": [1, -1], "further_charges_may_be_stable": true, "transition_levels": [{"charges": "+1/-1", "above_valence_band_eV": 0.66, "below_conduction_band_eV": 0.35}], "formation_energy_with_fermi_level_at_valence_band_top_eV": {"+1": 0.55, "-1": 1.87}, "formation_energy_with_fermi_level_in_mid_gap_eV": 1.05, "growth_for_these_energies": {"favours_the_defect": "most", "chemical_potentials_from_elements_at_0_K_eV": {"F": -4.16, "Te": -0.18}, "in_equilibrium_with": ["the phases into which the crystal would decompose, in its place", "solid Cu₄Si from our own calculations", "solid SiS₂ from the Materials Project", "solid Cu₅Si₂S₇ (structure by analogy)", "solid Cu₃SiTe₄ from Alexandria", "solid SiF₄ from the Materials Project"]}}, "ground_state": {"method": "r²SCAN", "program": "our DFT code", "energy_above_hull_meV_per_atom": 76, "magnetic_order": "none"}, "notes_on_the_results": {"notes": ["Charges from +1 to −1 were calculated, in a supercell of 48 atoms whose images lie 10.8 Å apart. There, at one mean-value k-point, away from Γ, VASP relaxed twelve defect structures with PBEsol, and then, with r²SCAN, the best at each charge that the defect held. A relaxation stops, often at its first step in the second functional, once it is predicted to gain under 4 meV more in the first or 8 meV in the second, and that gain is counted. One that runs out of steps may have up to 50 meV left. The size correction (after Kumagai and Oba) uses a static permittivity of 12.1 to 15.4 by axis, from our DFT code's perturbation theory with r²SCAN. That functional gives this crystal a direct gap of only 0.39 eV, so the permittivity is a rough one, from a coarse k-mesh that avoids the points of high symmetry.", "Aligned by the mean electrostatic potential, HSE06's valence-band top lies 0.51 eV below r²SCAN's, and its conduction-band bottom 0.11 eV above r²SCAN's, whose gap is 0.39 eV with the supercell's settings. These values leave out spin–orbit coupling, which narrows the ground state's gap by 0.04 eV. Unless it is said below, a deep level stays put while those edges move, so its depth changes by that edge's shift.", "The level (+1/−1) is where those two charges cross, but the charge 0 may be stable between them, since not every starting structure settled in the search for a distortion that traps its electron. The charge of −1 may not be stable at all, since the state at a charge of 0 may lie lower.", "At a charge of +1, it has 1 Si at 1.61 Å, where Te had 1 Si at 2.53 Å, 2 Cu at 2.60 Å and 1 Hg at 2.79 Å (of which 2 Cu are now 3.60 to 3.69 Å away and 1 Hg is now 3.61 Å away), and lies 1.0 Å off the site. At a charge of −1, it has 1 Si at 1.62 Å and 1 Hg at 2.67 Å, where Te had 1 Si at 2.53 Å, 2 Cu at 2.60 Å and 1 Hg at 2.79 Å (of which 2 Cu are now 3.20 to 3.76 Å away), and lies 1.4 Å off the site, and one Hg atom has moved 1.5 Å towards the defect's site.", "These energies put the crystal 76 meV per atom above its competing phases of other formulas, so it is taken as level with them, which narrows the chemical potentials' range or fixes them.", "Not every starting structure settled in the search for a distortion that traps an electron at a charge of +1, so a lower state at a charge of 0 may have been missed.", "These further numbers aren't settled. By r²SCAN's own states, at +1, 0 and −1, (+1/0) lies 0.24 eV inside the conduction band. A carrier in a wide orbital is counted from its band edge there, and moves with it from r²SCAN to HSE06. The energy of so spread a hole depends on the cell. At its one k-point, the perfect crystal's highest filled level lies 0.27 eV below the valence-band top. At a charge of 0 the search for a trapped electron found one that is bound by 0.20 eV, but its level reached the gap's other edge, where this method can't follow it. The distortion that traps the electron costs 0.37 eV, so that its light would peak at 0.44 eV.", "F₂ is taken as no richer than at 1000 K and 1 bar, and all else is at 0 K. No growth is in equilibrium with so unstable a crystal. Its own atoms' chemical potentials are on average 0.08 eV higher than those that are used, and one element's may be many times that, which would shift the formation energies, but not the levels."], "on_the_method": {"known_error": "Twenty donors' levels were 0.15 eV from measured ones on average, but the seven deeper than 0.1 eV were 0.4 off and the worst 1.4; formation energies were 0.5 eV off for Schottky and Frenkel pairs, nearly all in halides, and a like calculation of neutral oxygen vacancies was 0.8 eV off."}}, "run_times": {"this_property": ["Our DFT code, r²SCAN single point (8 atoms, 48 k-points): 9 s on 4 vCPUs (AMD EPYC).", "Our DFT code, HSE06 single point with band energies (8 atoms, 75 k-points, bands at 2 k-points): 3.2 min on 16 vCPUs (Intel Xeon).", "Our DFT code, r²SCAN single point with band energies (8 atoms, 5×5×5 k-mesh, bands at 4 k-points): 17 s on 4 vCPUs (AMD EPYC).", "Our DFT code, r²SCAN DFPT permittivity and Born charges with their ground state (8 atoms, 50 k-points): 2.5 min on 16 vCPUs (AMD EPYC).", "Our DFT code, r²SCAN DFPT Γ-point phonons with their ground state (8 atoms, 50 k-points): 13 min on 16 vCPUs (Intel Xeon).", "pydefect, finite-size charge corrections, 14 runs: 2 to 3 s each on 4 vCPUs (AMD EPYC), summing to 34 s.", "Its runs, timed or not, include those on the perfect crystal, and any on an element, but not those behind its hull of competing phases."]}}